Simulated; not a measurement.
{"formula": "Sr2Ca3Mg3", "space_group": "Immm", "property": "magnetic moments under pressure", "method": {"name": "r²SCAN, from cells of slightly less and more volume with the shape and atoms relaxed, at 0 K", "program": "dft", "known_error": "In our tests of r²SCAN on three strongly magnetic metals, the net moment's fall with pressure was within 12% of the measured one in two of them, but three times too small in YFe₂, and in 29 crystals whose d ln m/d ln V was 1 or more, another meta-GGA found no magnetic order in half, and typically differed by a factor of two in the rest."}, "caution": "The crystal's structure or ground state is in some doubt; see the notes after the results.", "structure": {"cell": {"a": 4.26, "b": 5.811, "c": 23.95}, "sites": [["Sr", "4i", 0, 0, 0.2275], ["Ca", "2a", 0, 0, 0], ["Ca", "4j", 0.5, 0, 0.385], ["Mg", "2c", 0.5, 0.5, 0], ["Mg", "4j", 0.5, 0, 0.1093]], "relaxed_in": "r²SCAN", "starting_structure": "a calculated one from the Alexandria database"}, "values": {"log_moment_slope_with_log_volume": 0.07, "hydrostatic_bulk_modulus_GPa": 18.9}, "ground_state": {"method": "r²SCAN", "program": "dft", "energy_above_hull_meV_per_atom": 85, "magnetic_order": "ferromagnetic", "kind_of_order_is_decided_in_this_method": false}, "notes_on_the_results": {"notes": ["With 2% less and more volume (steps of 0.02 in ln V), and the shape and atoms relaxed, in the same magnetic order, the pressure changes by +0.39 and −0.36 GPa, which is a bulk modulus of 18.9 GPa. Each 1% of volume changes a by 0.24%, b by 0.32% and c by 0.43%.", "The integral of the spin density's size, which is 0.22 μB per atom, changes by −0.22% when squeezed and by +0.06% when stretched, so d ln m/d ln V is 0.07. The net moment changes by +0.005 and −0.006 μB per formula unit.", "The remaining notes are on the crystal's structure and ground state.", "DFT often gives a metal weak moments that the real one lacks, so this one's may not be real."]}, "run_times": {"this_property": ["r²SCAN relaxation in a fixed cell, 8 runs (8 atoms, 336 k-points, spin-polarised): from 31 s (1 step) to 73 s (4 steps) on 16 vCPUs (Intel Xeon), summing to 6.8 min."]}}